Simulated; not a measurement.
{"reaction": "[La(OSiMe3)3]2 → 2 La(OSiMe3)3", "what": "Splitting the dimer of tris(trimethylsiloxo)lanthanum, in the gas", "ligands": {"OSiMe3": "trimethylsiloxo"}, "about": "Each species is calculated as one uncharged molecule in vacuum, in its lowest form found, whatever its form in a real solid, liquid or vapour. Molecules are chosen to fill series, and some have never been made.", "series": ["Splitting the dimer of M(OSiMe3)3, in the gas", "Splitting the dimer of LaZ3, in the gas"], "method": {"program": "The DFT code, in Gaussian basis sets, with all electrons and scalar relativity (X2C).", "structures": "Shapes, conformers and spins were searched with the learned potential OrbMol-v2. The lowest few of each spin were then relaxed in PBE0-D3(BJ), which also gave the harmonic vibrations. That used x2c-TZVPPall on C and H, and the energies' basis on other atoms.", "energies": "Single points on those structures, each with a search for lower electronic states, in x2c-TZVPPall (quadruple zeta from K on) with added diffuse functions, and with no counterpoise correction. Open shells are unrestricted, and so is a singlet where that lowers it. Each species has the spin that is lowest in ωB97M-V, which is the main method. ωB97M(2) is a double hybrid.", "thermal_terms": "An ideal gas at 1 bar, of rigid rotors with PBE0-D3(BJ)'s unscaled harmonic vibrations. The entropy of modes under about 100 cm⁻¹ is damped by Grimme's formula. Only one conformer counts, so entropies and free energies of floppy molecules are rough. All the methods share these terms, and the spin–orbit shift.", "charges_and_bond_orders": "Intrinsic charges and spin populations come from the DFT code's own form of intrinsic atomic orbitals, and bond orders are Wiberg–Mayer indices in similar orbitals.", "spin_orbit_coupling": "Its shift is that of self-consistent two-component PBE0, in a triple-zeta basis with spin–orbit core potentials on heavy atoms. A light degenerate radical has its first-order lowering instead, and a free F, Cl or Br atom has its hydride's shift plus that lowering (an atom's from the DFT code's built-in PBE atom)."}, "check_against_measurements": "This reaction counts as unchecked, as the check had too few cases like it. On 20 measured enthalpies of splitting dimers (halides of Li, Na, K, Al, Ga, In, Sn and Fe, and Al2Me6), ωB97M-V is off by a mean of 5 kJ/mol (3.1%), and passes the marks that were set beforehand.", "check_of_the_search": "Of 139 random reactions that were searched again, with 2.5 times the effort and other random starts, 0 of 263 species and 2 of 32 saddles came out over 4 kJ/mol lower. The largest fall in a barrier was 41 kJ/mol (13%). The reaction enthalpies moved by a mean of 0.1 kJ/mol (0.04%). That leaves out 1 whose repeat hadn't ended.", "products_less_reactants": {"enthalpy_at_298_K_kJ_per_mol": {"ωB97M-V": 258.5, "PBE0-D3(BJ)": 247.3, "r²SCAN-D4": 233.3, "ωB97M(2)": 258.2}, "agreement": "The 4 values agree on its sign. They span 25 kJ/mol, or 10% of ωB97M-V's.", "its_parts_kJ_per_mol": {"ωB97M-V electronic energy": 263.8, "spin–orbit shift": -0.5, "PBE0-D3(BJ) zero-point energy": -3.7, "heating to 298 K": -1.0}, "PBE0-D3(BJ)_entropy_at_298_K_J_per_mol_K": 226, "ωB97M-V_Gibbs_energy_at_1_bar_kJ_per_mol": {"298 K": 191, "500 K": 142, "700 K": 94}, "D3(BJ)_dispersion's_part_of_PBE0's_value_kJ_per_mol": 64.3}, "ceilings_on_the_rate": {"method": "A rough ceiling, as no path was searched: the equilibrium constant, times the rate at which the two products would rejoin if every collision of hard spheres 5 Å across did so, and at most kT/h. A barrier to rejoining, a change of spin or the need to line up makes the real rate lower, perhaps by powers of ten. It's the forward rate alone, in the high-pressure limit, so a small molecule at a reactor's pressure can be far slower, and a surface far faster. The rates aren't checked against measurements, and an error of 10 kJ/mol changes one 8-fold at 300 °C. The methods share their entropies, whose error can be tenfold too, and isn't in the spread.", "200 °C": {"log10_of_the_rate_per_s": {"ωB97M-V": -7.3, "PBE0-D3(BJ)": -6.0, "r²SCAN-D4": -4.5, "ωB97M(2)": -7.3}, "spread_across_methods_in_powers_of_ten": 2.8, "in_ωB97M-V": {"set_by": "the products' parting", "ΔH_kJ_per_mol": 256, "log10_of_the_prefactor_of_exp(−ΔH/RT)_per_s": 21.0}}, "300 °C": {"log10_of_the_rate_per_s": {"ωB97M-V": -2.2, "PBE0-D3(BJ)": -1.2, "r²SCAN-D4": 0.0, "ωB97M(2)": -2.2}, "spread_across_methods_in_powers_of_ten": 2.3, "in_ωB97M-V": {"set_by": "the products' parting", "ΔH_kJ_per_mol": 254, "log10_of_the_prefactor_of_exp(−ΔH/RT)_per_s": 20.9}}, "400 °C": {"log10_of_the_rate_per_s": {"ωB97M-V": 1.3, "PBE0-D3(BJ)": 2.2, "r²SCAN-D4": 3.2, "ωB97M(2)": 1.3}, "spread_across_methods_in_powers_of_ten": 2.0, "in_ωB97M-V": {"set_by": "the products' parting", "ΔH_kJ_per_mol": 253, "log10_of_the_prefactor_of_exp(−ΔH/RT)_per_s": 20.9}}}, "species": [{"species": "[La(OSiMe3)3]2", "name": "tris(trimethylsiloxo)lanthanum dimer", "formula": "C18H54La2O6Si6", "spin": "singlet", "starts_relaxed": {"by the learned potential": 104, "by DFT, until clearly higher": 4}, "in_PBE0-D3(BJ)": {"bonds_to_the_centre": [{"ligand": "OSiMe3", "count": 4, "distances_Å": {"La–O": 2.18}, "bond_order": 0.9, "relaxed_force_constant_N_per_m": 189, "ligand's_intrinsic_charge_e": -0.45}, {"ligand": "OSiMe3", "count": 2, "binds": "bridging", "distances_Å": {"La–O": [2.378, 2.43]}, "sum_of_those_bonds'_orders": 0.95, "ligand's_intrinsic_charge_e": -0.4}], "angles_degrees": {"O–La–O": [75, 107, 108, 117, 119, 122]}, "distance_between_the_centres_Å": 3.807, "bond_order_between_the_centres": 0.02, "centre's_charge_e": {"intrinsic": 1.3, "Bader": 2.22}, "dipole_moment_D": 0.09, "highest_filled_level_eV": -7.36, "orbital_gap_eV": 6.58, "zero_point_energy_kJ_per_mol": 1807.2, "entropy_at_298_K_J_per_mol_K": 1344, "strongest_harmonic_infrared_bands_[cm⁻¹,km/mol]": [[405, 356], [854, 698], [902, 1098], [936, 2992], [1269, 327]], "atoms_Å": "La 0.000 0.000 0.000; C 0.218 -2.936 -3.826; Si 1.309 -2.141 -2.531; C 2.041 -0.560 -3.249; C 2.713 -3.294 -2.078; O 0.441 -1.762 -1.205; H 0.785 -3.198 -4.724; H -0.586 -2.259 -4.124; H -0.240 -3.849 -3.439; H 2.626 -0.754 -4.151; H 2.707 -0.068 -2.534; H 1.251 0.147 -3.520; H 3.318 -3.555 -2.950; H 2.329 -4.221 -1.645; H 3.375 -2.832 -1.340; C 2.495 -0.823 1.873; Si 3.192 0.748 1.100; C 3.574 1.990 2.439; C 4.717 0.338 0.108; O 2.023 1.343 0.106; H 3.227 -1.261 2.556; H 1.597 -0.640 2.476; H 2.275 -1.599 1.130; H 3.926 2.933 2.012; H 4.351 1.623 3.115; H 2.686 2.207 3.037; H 5.515 -0.053 0.743; H 5.105 1.224 -0.403; H 4.498 -0.412 -0.655; C -2.947 -1.626 3.590; Si -2.193 0.009 3.074; C -1.035 0.604 4.425; C -3.557 1.271 2.828; O -1.356 -0.172 1.687; H -2.173 -2.381 3.742; H -3.511 -1.530 4.521; H -3.629 -1.999 2.822; H -0.232 -0.118 4.595; H -1.559 0.744 5.373; H -0.578 1.559 4.152; H -4.138 1.418 3.741; H -3.143 2.238 2.533; H -4.247 0.948 2.044; La 1.642 3.130 -1.416; C -0.410 3.702 1.829; Si 0.336 5.279 1.113; C -1.056 6.444 0.657; C 1.431 6.064 2.411; O 1.204 4.892 -0.211; H -0.991 3.900 2.733; H -1.081 3.218 1.113; H 0.375 2.988 2.097; H -1.662 6.708 1.527; H -0.663 7.368 0.227; H -1.719 5.989 -0.084; H 0.865 6.331 3.306; H 2.228 5.379 2.710; H 1.900 6.972 2.024; C -0.831 3.939 -3.314; Si -1.547 2.385 -2.522; C -1.946 1.134 -3.848; C -3.068 2.828 -1.538; O -0.386 1.788 -1.521; H -1.558 4.376 -4.004; H 0.066 3.740 -3.913; H -0.606 4.723 -2.581; H -2.312 0.202 -3.410; H -2.717 1.504 -4.528; H -1.061 0.896 -4.442; H -3.859 3.223 -2.179; H -3.470 1.954 -1.018; H -2.839 3.583 -0.783; C 4.732 4.725 -4.899; Si 3.935 3.100 -4.419; C 2.833 2.518 -5.822; C 5.271 1.823 -4.110; O 3.035 3.292 -3.073; H 3.975 5.489 -5.088; H 5.338 4.622 -5.803; H 5.382 5.090 -4.100; H 2.048 3.249 -6.029; H 3.399 2.370 -6.745; H 2.353 1.569 -5.570; H 5.892 1.668 -4.996; H 4.834 0.860 -3.835; H 5.927 2.138 -3.294"}}, {"species": "La(OSiMe3)3", "name": "tris(trimethylsiloxo)lanthanum", "formula": "C9H27LaO3Si3", "spin": "singlet", "starts_relaxed": {"by the learned potential": 48, "by DFT, until clearly higher": 2}, "in_PBE0-D3(BJ)": {"bonds_to_the_centre": [{"ligand": "OSiMe3", "count": 3, "distances_Å": {"La–O": 2.152}, "bond_order": 0.97, "relaxed_force_constant_N_per_m": 215, "ligand's_intrinsic_charge_e": -0.43}], "angles_degrees": {"O–La–O": [108]}, "centre's_charge_e": {"intrinsic": 1.3, "Bader": 2.17}, "dipole_moment_D": 4.22, "highest_filled_level_eV": -7.46, "orbital_gap_eV": 6.04, "zero_point_energy_kJ_per_mol": 901.8, "entropy_at_298_K_J_per_mol_K": 785, "strongest_harmonic_infrared_bands_[cm⁻¹,km/mol]": [[377, 274], [852, 423], [916, 1895], [1020, 436], [1269, 334]], "atoms_Å": "La 0.000 0.000 0.000; C -3.321 -2.944 -2.086; Si -1.510 -2.970 -1.612; C -1.128 -4.548 -0.679; C -0.460 -2.900 -3.164; O -1.168 -1.678 -0.670; H -3.565 -2.035 -2.641; H -3.957 -2.976 -1.198; H -3.581 -3.800 -2.715; H -1.729 -4.619 0.231; H -1.334 -5.432 -1.287; H -0.075 -4.580 -0.388; H -0.644 -1.975 -3.717; H 0.604 -2.939 -2.917; H -0.676 -3.736 -3.833; C 4.714 -0.353 0.221; Si 3.315 -1.559 0.527; C 3.651 -2.522 2.098; C 3.196 -2.748 -0.917; O 1.905 -0.743 0.671; H 4.812 0.351 1.050; H 5.670 -0.870 0.106; H 4.535 0.225 -0.689; H 2.851 -3.240 2.292; H 3.718 -1.853 2.959; H 4.590 -3.077 2.031; H 3.026 -2.209 -1.853; H 4.112 -3.332 -1.033; H 2.369 -3.449 -0.778; C 2.236 0.392 -3.668; Si 0.937 1.651 -3.177; C -0.451 1.628 -4.434; C 1.711 3.355 -3.129; O 0.349 1.272 -1.699; H 3.049 0.365 -2.938; H 1.804 -0.611 -3.728; H 2.671 0.623 -4.643; H -0.087 1.867 -5.436; H -0.921 0.642 -4.475; H -1.224 2.356 -4.176; H 2.531 3.388 -2.407; H 0.977 4.110 -2.838; H 2.113 3.638 -4.105"}}], "notes_on_the_results": {"remarks": ["The dimer is bridged by 2 OSiMe3."]}, "run_times": ["search over shapes, conformers and spins, with the learned potential OrbMol-v2, 2 runs (43 to 86 atoms): 606 to 3,166 s each on 4 vCPUs (AMD EPYC).", "PBE0-D3(BJ) relaxations and vibrations, in the DFT code (86 atoms): 434 s on one H200.", "single points in four functionals, with PBE0's charges and bond orders, in the DFT code (86 atoms): 78 s on one H200.", "PBE0-D3(BJ) relaxations and vibrations, in the DFT code (43 atoms): 4,361 s on 16 vCPUs (AMD EPYC).", "single points in four functionals, with PBE0's charges and bond orders, in the DFT code (43 atoms): 531 s on 16 vCPUs (AMD EPYC).", "PBE0 single points without and with spin–orbit coupling, in the DFT code (86 atoms): 85 s on 32 vCPUs (Intel Xeon).", "PBE0 single points without and with spin–orbit coupling, in the DFT code (43 atoms): 43 s on 16 vCPUs (AMD EPYC)."]}